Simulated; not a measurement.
{"formula": "InSnSb", "space_group": "P3m1", "property": "phonon-limited electrical resistivity", "method": {"name": "Harmonic phonons and their coupling to the electrons by linear response in PBEsol, with spin–orbit coupling, and then the Boltzmann equation, whose result our own script scales to the converged plasma energy", "program": "dft", "known_error": "In our tests on 16 heavy metals it gave 0.6 to 1.3 times the measured resistivities, and typically 0.85 times."}, "notes": ["The mesh of phonons stands for a supercell 13 Å wide. The electrons' smearing of 0.4 eV, with which the phonons were calculated, can hide a weak charge-density wave. For the sums over the Fermi surface, the phonons and their coupling were interpolated onto a much denser mesh.", "The resistivity that is given without an axis is the inverse of the conductivity's mean over directions, the mean free path is a mean too, and the plasma energy a root mean square.", "In our tests on 19 superconductors, which were without spin–orbit coupling, λ in PBEsol missed the value inferred from experiment by a factor of 1.4 on average.", "It's in PBEsol since we don't run r²SCAN's linear response with spin–orbit coupling."], "caution": "Some of these results are doubtful; see the notes after them.", "values": {"resistivity_300K_microohm_cm": 19, "resistivity_by_axis_300K_microohm_cm": {"a": 20, "c": 18}, "resistivity_rise_300K_percent_per_K": 0.34, "resistivity_77K_microohm_cm": 4.2, "resistivity_of_8nm_wire_along_best_of_three_axes_300K_microohm_cm": 37, "current_weighted_mean_free_path_300K_nm": 8.1, "drude_lifetime_300K_fs": 6.4, "electronic_thermal_conductivity_by_wiedemann_franz_300K_W_per_m_K": 39, "plasma_energy_eV": 6.3, "plasma_energy_by_axis_eV": {"a": 6.2, "c": 6.6}, "root_mean_square_fermi_speed_1e6_m_per_s": 1.08, "states_of_both_spins_at_fermi_level_per_eV_per_atom": 0.38, "electron_phonon_coupling_lambda": 0.68, "transport_electron_phonon_coupling": 0.65, "phonon_energy_below_which_half_of_the_transport_coupling_lies_meV": 7.4, "phonon_energy_below_which_half_of_the_resistivity_at_77K_lies_meV": 6.5}, "structure": {"cell": {"a": 4.281, "c": 5.438}, "sites": [["In", "1a", 0, 0, 0], ["Sn", "1b", "1/3", "2/3", 0.3588], ["Sb", "1c", "2/3", "1/3", 0.6628]], "relaxed_in": "r²SCAN+rVV10", "starting_structure": "a calculated one from the Alexandria database"}, "ground_state": {"method": "r²SCAN+rVV10", "program": "dft", "energy_above_hull_meV_per_atom": 110, "magnetic_order": "none"}, "notes_on_the_results": {"notes": ["The values aren't for the structure given, but for the one to which it relaxes again in PBEsol without dispersion forces or spin–orbit coupling, where its volume is 1.2% smaller.", "In μΩ cm, the resistivity is 1207 times the transport coupling, λ_tr, over the square of the plasma energy in eV, times 0.99 for how fully 300 K excites the phonons, and times 0.98 for the rest: the current favours the states that scatter least, and the bands change within kT of the Fermi level. The rise with temperature and the value at 77 K are by Ziman's formula, which at 77 K lay 10 to 80% above the full Boltzmann equation in our tests.", "The wire is a square one along c, the best of three directions at right angles, whose walls scatter every electron diffusely. Wires in other directions may differ: in our two tests on cubic metals, they gave up to 7% more in NiAl, and about twice as much in ReO₃.", "The mean free path isn't scaled to the converged plasma energy, and its convergence with the mesh for the Fermi surface wasn't checked. With an eighth of the points on the mesh for the Fermi surface, the resistivity comes out within 1%, and the wire's differs by 1%. The full mesh's density of states is within 3% of the converged one. The phonons' own mesh wasn't refined. At q = (0.5, 0, 0) and q = (0.5, 0, 0.5) in the reciprocal axes of the cell that is given, where a distortion would double the primitive cell, the phonons are merely interpolated, so an instability there could be missed."]}, "run_times": {"this_property": ["PBEsol single point (3 atoms, 135 k-points): 4 s on 4 vCPUs (Intel Xeon Platinum 8488C).", "PBEsol relaxation, 2 runs (3 atoms): 9 s (525 k-points, 5 steps) and 36 s (2,916 k-points, 6 steps) on 4 vCPUs (AMD EPYC).", "PBEsol+SOC DFPT electron–phonon coupling with its ground state, Boltzmann resistivity and Eliashberg equations (3 atoms, 486 k-points, 18-point q-mesh, 9,216-point fine k- and q-mesh): 27 min on 60 vCPUs (Intel Xeon).", "Together these used 27 vCPU-hours."]}}